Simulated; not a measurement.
{"formula": "CsTl2HgBr6", "space_group": "Cm", "property": "Bader charges", "method": {"name": "r²SCAN+rVV10, with Bader's analysis of the density", "program": "our DFT code", "known_error": "In our tests on over 100 crystals, our DFT code's and VASP's mean charges of an element differed by 0.01 e in the median, and by about 0.3 e at most, in perchlorates, where our DFT code's match a calculation with all the electrons."}, "notes": ["Sites are numbered by element in the order of the structure's list, and are given only where an element's atoms differ by 0.05 e or more.", "A Bader charge is not an oxidation state: in a salt it's usually smaller, and in an alloy it also counts how the atoms share the space.", "Our own script averages the atoms' charges, and gives any maximum of the density on a bond between two like atoms of a non-metal or metalloid to those atoms.", "Electrons between the atoms, as in an electride, count as an atom's unless the density has a maximum there.", "The values leave out spin–orbit coupling."], "caution": "The crystal's structure or ground state is in some doubt; see the notes after the results.", "structure": {"cell": {"a": 11.354, "b": 10.493, "c": 7.846, "beta": 129.66}, "sites": [["Cs", "2a", 0, 0, 0], ["Tl", "4b", 0.0172, 0.2924, 0.5495], ["Hg", "2a", 0.3192, 0, 0.8248], ["Br", "2a", 0.0216, 0, 0.4794], ["Br", "2a", 0.5762, 0, 0.9101], ["Br", "4b", 0.2588, 0.2819, 0.516], ["Br", "4b", 0.2904, 0.1937, 0.0308]], "relaxed_in": "r²SCAN+rVV10", "starting_structure": "a calculated one from the Alexandria database"}, "values": {"mean_charges_e": {"Cs": 0.87, "Tl": 0.75, "Hg": 0.72, "Br": -0.52}, "charges_of_unlike_sites_e": {"Br1": -0.51, "Br2": -0.43, "Br3": -0.52, "Br4": -0.56}, "mean_basin_volumes_Å3": {"Cs": 41.5, "Tl": 29.2, "Hg": 24.1, "Br": 38.5}}, "ground_state": {"method": "r²SCAN+rVV10", "program": "our DFT code", "energy_above_hull_meV_per_atom": 100, "magnetic_order": "none"}, "notes_on_the_results": {"notes": ["The remaining notes are on the crystal's structure and ground state.", "The crystal's relaxation moved far from the starting structure."]}, "run_times": {"this_property": ["Our DFT code, r²SCAN+rVV10 single point with Bader charges (10 atoms, 256 k-points): 31 s on 16 vCPUs (Intel Xeon)."]}}